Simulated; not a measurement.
{"formula": "CoV2S4", "space_group": "C2/m", "property": "orbital make-up of the electronic states", "method": {"name": "r²SCAN, with Löwdin's projections of the states", "program": "our DFT code", "known_error": "In our tests on 61 crystals, our DFT code and VASP agreed within 0.05 eV on a centre and 1 point on a share nine times in ten, but another choice of orbitals often changes a share by 10 to 60% of itself, and typically moves a centre by 0.1 eV, or by 0.3 for an early metal's d and 0.7 for a metal's p."}, "notes": ["Our DFT code projects the states on free atoms' orbitals, made orthogonal by Löwdin's method, and our own script averages over energy, so counts and shares are approximate.", "A shell's centre is the mean energy of the middle 80% of its filled states, over all its element's atoms, and its marks are the means around their 10% and 90% points. Its count includes its share of the bonds, so a formally empty shell has one too.", "Energies are from the Fermi level, and states are counted down to −12 eV, or −17 for V 3d and S 3p. A shell may have gaps between its marks, so its centre is a mean and needn't be a level. Weight in a distant band can pull a mark far out, and the centre too.", "Densities of states are of both spins, and are converged to about 5%, except beside narrow peaks and in dips. Those at the Fermi level are averaged over about 0.1 eV, so beside a steep edge they take in its tail.", "The rest of the states lies in shells that aren't named, such as most elements' outer s, or in no orbital, as between the atoms. Most metals' empty p shells aren't projected on, so their neighbours' counts and shares take in part of that weight.", "The remaining notes are on the crystal's structure and ground state.", "r²SCAN can give a metal moments that are too large, or that the real one lacks, and can choose the wrong order."], "caution": "The crystal's structure or ground state is in some doubt; see the notes after the results.", "structure": {"cell": {"a": 12.455, "b": 3.465, "c": 5.883, "beta": 116.81}, "sites": [["Co", "2a", 0, 0, 0], ["V", "4i", 0.2589, 0, 0.2915], ["S", "4i", 0.117, 0, 0.4502], ["S", "4i", 0.3641, 0, 0.0228]], "relaxed_in": "r²SCAN", "starting_structure": "a calculated one from the Materials Project"}, "values": {"filled_shells": {"Co 3d": {"electrons_per_atom": 7.5, "centre_eV": -2.71, "lower_mark_eV": -5.1, "upper_mark_eV": -0.9}, "V 3d": {"electrons_per_atom": 3.7, "centre_eV": -2.43, "lower_mark_eV": -6.3, "upper_mark_eV": -0.5}, "S 3p": {"electrons_per_atom": 4.7, "centre_eV": -3.98, "lower_mark_eV": -6.0, "upper_mark_eV": -1.6}}, "states_at_the_fermi_level_per_eV_per_atom": 0.058, "mean_states_per_eV_per_atom_in_ranges_from_the_fermi_level": {"−1.5 to 0 eV": 0.71, "−0.3 to 0 eV": 0.11, "0 to 0.3 eV": 0.17, "0 to 1.5 eV": 0.56}, "shares_at_the_fermi_level_percent": {"V 3d": 59, "Co 3d": 21, "S 3p": 18, "the rest": 3}, "states_at_the_fermi_level_per_eV_per_atom_of_its_element": {"Co 3d": 0.084, "V 3d": 0.12, "S 3p": 0.018}}, "ground_state": {"method": "r²SCAN", "program": "our DFT code", "energy_above_hull_meV_per_atom": 30, "magnetic_order": "ferrimagnetic"}, "notes_on_the_results": {"notes": ["Within 1.5 eV of the Fermi level the density of states, per eV and atom and averaged over about 0.1 eV, is highest (1.16) at −1.30 eV. It stays above half of that from −1.53 to −0.73 eV. Within 1.5 eV of the Fermi level it is lowest (0.058) at the Fermi level.", "The remaining notes are on the crystal's structure and ground state.", "The ground state's bands, in r²SCAN, touch or overlap only slightly, and that functional can close a real gap."]}, "run_times": {"this_property": ["Our DFT code, r²SCAN single point with density of states (7 atoms, 847 k-points, 5,200-point k-mesh for the density of states, spin-polarised): 1.9 min on 16 vCPUs (AMD EPYC)."]}}